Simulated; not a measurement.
{"formula": "CaLaCuTeS2", "space_group": "Cmcm", "property": "spin–orbit splittings at the band edges", "method": {"name": "r²SCAN with spin–orbit coupling", "program": "dft", "known_error": "In our tests on 11 semiconductors with no atom heavier than tellurium, r²SCAN's split-off energies were typically 5% under the measured ones (in Carrier and Wei, arXiv:cond-mat/0403409), while its gaps are usually too narrow, and its spin splittings have had only one test against measurement (Sakano et al., arXiv:1205.3005)."}, "notes": ["The bands, and so the gap, were made self-consistent with spin–orbit coupling, with no atom moved.", "The crystal has an inversion, which with time reversal keeps every level twofold, so no band's spins are split.", "Coordinates of k are in the reciprocal axes of the conventional cell.", "The remaining notes are on the crystal's structure and ground state.", "r²SCAN+rVV10 puts Cu's and Ag's filled d levels too high, so such a compound's gap is typically 0.6 to 1.1 eV too narrow, and can close."], "values": {"r²SCAN_gap_without_the_coupling_eV": 1.05, "r²SCAN_gap_with_the_coupling_eV": 1.02, "valence_top_at": "zone-boundary point k = (0, 1, 0)", "conduction_bottom_at": "zone-boundary point k = (0, 1, 0)", "valence_spin_splitting_meV": 0, "valence_spin_splitting_coefficient_α_eV_Å": 0, "conduction_spin_splitting_meV": 0, "conduction_spin_splitting_coefficient_α_eV_Å": 0}, "structure": {"cell": {"a": 4.044, "b": 13.426, "c": 11.54}, "sites": [["Ca", "4c", 0, 0.2093, 0.25], ["La", "4a", 0, 0, 0], ["Cu", "4c", 0, 0.519, 0.25], ["Te", "4c", 0, 0.8939, 0.25], ["S", "8f", 0, 0.3719, 0.5949]], "relaxed_in": "r²SCAN+rVV10", "starting_structure": "a calculated one from the Open Quantum Materials Database"}, "ground_state": {"method": "r²SCAN+rVV10", "program": "dft", "energy_above_hull_meV_per_atom": 125, "magnetic_order": "none"}, "notes_on_the_results": {"notes": ["Without the coupling, neither edge is a threefold level that lies clear of the other bands, so no split-off energy is given."]}, "run_times": {"this_property": ["r²SCAN single point, 2 runs (12 atoms): 8 s (40 k-points) and 13 s (144 k-points) on 4 vCPUs (AMD EPYC).", "r²SCAN single point with band energies (12 atoms, 40 k-points, bands at 56 k-points): 10 s on 16 vCPUs (AMD EPYC).", "r²SCAN single point with band energies (12 atoms, 40 k-points, bands at 4 k-points): 10 s on 4 vCPUs (AMD EPYC).", "r²SCAN+SOC single point with band energies (12 atoms, 40 k-points, with a search for the band edges over many further k-points): 24 s on 16 vCPUs (Intel Xeon).", "Together these used 11 vCPU-minutes."]}}